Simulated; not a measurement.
{"formula": "VNi4Ir", "space_group": "C2/m", "property": "plasma frequency and Fermi velocity", "method": {"name": "r²SCAN", "program": "The DFT code and BoltzTraP2 26.3.1", "known_error": "In our tests on 28 metals, its plasma frequencies missed the measured ones by 13% in the median and were mostly too high, most of all in the magnets Fe and FeSn, at 1.7 and 2.6 times the measured."}, "notes": ["BoltzTraP2 interpolated the bands from 2114 irreducible k-points. The sums over the Fermi surface are at 300 K, without spin–orbit coupling. The plasma frequency is Drude's, unscreened. All electrons are taken to have one mean free path λ, which isn't calculated. Correlations that make electrons heavier are left out.", "These are the figures of the magnetic order that is given, and can change much with that order."], "caution": "The crystal's structure or ground state is in some doubt; see the notes after the results.", "values": {"plasma_frequency_eV": 3.82, "rms_fermi_velocity_1e5_m_per_s": 2.79, "resistivity_times_mean_free_path_1e-16_ohm_m2": 10.1, "lowest_plasma_frequency_eV": 3.71, "highest_plasma_frequency_eV": 4.02, "resistivity_times_mean_free_path_along_best_axis_1e-16_ohm_m2": 9.17, "resistivity_times_mean_free_path_along_worst_axis_1e-16_ohm_m2": 10.9, "spin_polarisation_of_current_percent": 15}, "structure": {"cell": {"a": 4.427, "b": 7.523, "c": 4.391, "beta": 110.02}, "sites": [["V", "2a", 0, 0, 0], ["Ni", "4g", 0, 0.3321, 0], ["Ni", "4h", 0, 0.1668, 0.5], ["Ir", "2d", 0, 0.5, 0.5]], "relaxed_in": "r²SCAN", "starting_structure": "a calculated one from the Alexandria database"}, "ground_state": {"method": "r²SCAN", "program": "dft", "energy_above_hull_meV_per_atom": 60, "magnetic_order": "ferrimagnetic", "kind_of_order_is_decided_in_this_method": false}, "notes_on_the_results": {"notes": ["The plasma frequency is 4.02 eV at 13° from a, 3.72 at 13° from the normal to the ab plane and 3.71 along b, with a root mean square of 3.82.", "The resistivity times λ is 9.17 × 10⁻¹⁶ Ω m² at 17° from a, 10.6 at 17° from the normal to the ab plane and 10.9 along b, with a harmonic mean of 10.1.", "The mean plasma frequency is 2.90 eV for the majority spin and 2.49 eV for the minority spin, which add in squares. In these sums the two spins have 0.41 and 0.42 states per eV and atom, with root-mean-square velocities of 3.02 and 2.55 × 10⁵ m/s. With one relaxation time, the current's spin polarisation is 15%, in favour of the majority spin.", "The remaining notes are on the crystal's structure and ground state.", "The magnetic order is undecided, since the lowest states are too close to rank with confidence. DFT often gives a metal weak moments that the real one lacks, so this one's may not be real.", "Spin–orbit coupling takes the ground state's largest spin moment from 0.44 to 0.25 μB."]}, "run_times": {"this_property": ["r²SCAN single point with band energies, 8 runs (6 atoms, 1,452 k-points, spin-polarised): from 14 s (bands at 452 k-points) to 27 s (bands at 704 k-points) on 16 vCPUs (AMD EPYC), summing to 2.9 min.", "BoltzTraP2, band interpolation and Boltzmann transport, 3 runs (6 atoms): from 7 s (13 bands, 286 irreducible k-points) to 21 s (13 bands, 2,114 irreducible k-points) on 4 vCPUs (AMD EPYC), summing to 37 s.", "Together these used 49 vCPU-minutes."]}}